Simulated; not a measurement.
{"formula": "Cu2MgSiSe2S2", "space_group": "Fmm2", "property": "Bader charges", "method": {"name": "r²SCAN, with Bader's analysis of the density", "program": "our DFT code", "known_error": "In our tests on over 100 crystals, our DFT code's and VASP's mean charges of an element differed by 0.01 e in the median, and by about 0.3 e at most, in perchlorates, where our DFT code's match a calculation with all the electrons."}, "notes": ["A Bader charge is not an oxidation state: in a salt it's usually smaller, and in an alloy it also counts how the atoms share the space.", "Our own script averages the atoms' charges, and gives any maximum of the density on a bond between two like atoms of a non-metal or metalloid to those atoms.", "The remaining notes are on the crystal's structure and ground state.", "r²SCAN puts Cu's and Ag's filled d levels too high, so such a compound's gap is typically 0.6 to 1.1 eV too narrow, and can close."], "values": {"mean_charges_e": {"Cu": 0.47, "Mg": 1.67, "Si": 2.4, "Se": -1.17, "S": -1.33}, "mean_basin_volumes_Å3": {"Cu": 14.6, "Mg": 6.7, "Si": 7.4, "Se": 31.4, "S": 27.6}}, "structure": {"cell": {"a": 7.812, "b": 7.831, "c": 10.549}, "sites": [["Cu", "8b", 0.25, 0.25, 0], ["Mg", "4a", 0, 0, 0.2232], ["Si", "4a", 0, 0, 0.7327], ["Se", "8c", 0, 0.2318, 0.8638], ["S", "8d", 0.2214, 0, 0.61]], "relaxed_in": "r²SCAN", "starting_structure": "a calculated one from the Open Quantum Materials Database"}, "ground_state": {"method": "r²SCAN", "program": "our DFT code", "energy_above_hull_meV_per_atom": 25, "magnetic_order": "none"}, "run_times": {"this_property": ["Our DFT code, r²SCAN single point with Bader charges (8 atoms, 245 k-points): 21 s on 4 vCPUs (AMD EPYC)."]}}